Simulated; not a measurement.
{"formula": "Sc3Ni6In2", "space_group": "Im-3m", "property": "electric field gradients and quadrupole couplings", "method": {"name": "r²SCAN", "program": "our DFT code", "known_error": "In our tests on 74 crystals, 83 quadrupole couplings of various elements lay typically 10% from the measured ones, and within 25% four times in five, though small ones can be far off."}, "notes": ["The gradients are for atoms at rest. Vzz is the tensor's principal value of largest size. A coupling is the size of eQVzz/h, for the isotope's tabulated quadrupole moment Q (Stone, IAEA, INDC(NDS)-0833, 2021).", "Spin–orbit coupling is left out, which can move the gradients at and beside In. In our tests it moved some heavy elements' by next to nothing, and Bi's in Bi₂Se₃ by over half.", "The gradient at Ni is less sure than the known error says. In our repeats of gradients over 0.3 × 10²¹ V/m² that passed our other checks, our DFT code's and VASP's sizes differed by over a quarter at 17 of 48 sites of Ni and 12 of 44 of Ir, against 4% of all others."], "caution": "Some of these results are doubtful; see the notes after them.", "values": {"sites": {"Sc": {"Vzz_1e21_V_per_m2": 0.21, "asymmetry": 0.0, "isotope": "45Sc", "quadrupole_coupling_size_MHz": 1.1, "highest_NQR_line_MHz": 0.236}, "Ni": {"Vzz_1e21_V_per_m2": -2.29, "asymmetry": 0.64, "isotope": "61Ni", "quadrupole_coupling_size_MHz": 8.97, "highest_NQR_line_MHz": 4.78}, "In": {"Vzz_1e21_V_per_m2": 6.76, "asymmetry": 0.0, "Vzz_axis": "along ⟨111⟩", "isotope": "115In", "quadrupole_coupling_size_MHz": 126, "highest_NQR_line_MHz": 21.0}}}, "structure": {"cell": {"a": 8.818}, "sites": [["Sc", "12e", 0.2938, 0, 0], ["Ni", "24h", 0, 0.3507, 0.3507], ["In", "8c", 0.25, 0.25, 0.25]], "relaxed_in": "r²SCAN", "starting_structure": "a guess, made by putting other elements into a known structure and scaling its cell"}, "ground_state": {"method": "r²SCAN", "program": "our DFT code", "energy_above_hull_meV_per_atom": 78, "magnetic_order": "none"}, "notes_on_the_results": {"notes": ["Among the atoms of In, Vzz lies along 4 different directions.", "By Löwdin's projections, In's p orbital along the axis of Vzz holds 1.02 electrons, and the two across it 0.89 each on average. These counts move charge from anions to cations, so they compare only between sites with like neighbours, and to about 0.03 electron. In our tests an imbalance of under 0.2 electron followed the gradient poorly.", "At Sc and Ni, a coarser mesh of k-points may change the gradient by up to a quarter, or by 0.04 × 10²¹ V/m² where it is small."]}, "run_times": {"this_property": ["Our DFT code, r²SCAN single point with electric field gradients (22 atoms, 500 k-points): 22 s on 16 vCPUs (Intel Xeon).", "Our DFT code, r²SCAN single point with electric field gradients (22 atoms, 7×7×7 k-mesh): 36 s on 4 vCPUs (Intel Xeon).", "Our DFT code, r²SCAN single point (22 atoms, 7×7×7 k-mesh): 71 s on 4 vCPUs (Intel Xeon).", "Together these used 13 vCPU-minutes."]}}